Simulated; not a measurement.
{"formula": "LiCuMn2O6", "space_group": "Cm", "property": "magnetic ordering temperature, exchange couplings and magnons", "method": {"name": "r²SCAN+U (U = 3 eV on Cu and 1.7 eV on Mn) fit to collinear orders' energies, with a classical Monte Carlo", "program": "The DFT code and UppASD 6.0.2", "known_error": "On oxides and fluorides with a U it was mostly too low, and came within a quarter of the measured ordering temperature for 7 of 9 in our first test but only 1 of 11 in a second, where it gave 0.1 to 2 times the measured one, and it was far too high for a ferromagnetic iodide."}, "notes": ["These values belong to the calculated collinear order, which may well not be the real one, and another order would have others.", "The couplings are from the energies of collinear orders, with the relaxed crystal held. 21 runs were made, in cells of up to 20 atoms. The k-meshes have 36 to 80 points.", "The Curie–Weiss temperature is much rougher than an ordering temperature, and can have the wrong sign where couplings compete.", "A coupling's neighbours are the number of such pairs that an atom of its first site has, on average.", "With the same couplings, quantum spins S would have mean-field and Curie–Weiss temperatures (S + 1)/S times as large as these classical ones.", "With a U the couplings and magnons may still be too strong. Classical spins order too low, which can hide that in the temperature.", "An element's sites are numbered as they come in the structure.", "The remaining notes are on the crystal's structure and ground state.", "In our tests on oxides, the gap in r²SCAN with a U missed measured ones by 0.5 eV on average, and was about as often too wide as too narrow.", "r²SCAN+U can choose the wrong magnetic order, or give one to a crystal that really has none."], "caution": "Some of these results are doubtful; see the notes after them.", "structure": {"cell": {"a": 15.979, "b": 2.779, "c": 5.671, "beta": 106.85}, "sites": [["Li", "2a", 0, 0, 0], ["Cu", "2a", 0.2949, 0, 0.4508], ["Mn", "2a", 0.6192, 0, 0.4118], ["Mn", "2a", 0.9746, 0, 0.5123], ["O", "2a", 0.0979, 0, 0.6204], ["O", "2a", 0.1228, 0, 0.2028], ["O", "2a", 0.4654, 0, 0.7237], ["O", "2a", 0.4909, 0, 0.2929], ["O", "2a", 0.7408, 0, 0.563], ["O", "2a", 0.8516, 0, 0.348]], "relaxed_in": "r²SCAN+U (U = 3 eV on Cu and 1.7 eV on Mn)", "starting_structure": "a calculated one from the Alexandria database"}, "values": {"neel_temperature_K": null, "mean_field_temperature_K": null, "curie_weiss_temperature_K": -34, "model_keeps_the_order": null, "magnon_bandwidth_meV": null, "mean_spins_with_what_they_induce_μB": {"Mn1": 3.0, "Mn2": 3.0}, "chief_couplings": [{"pair": "Mn1–Mn1", "distance_Å": 2.78, "neighbours": 2, "spins": "opposed", "J_meV": -11.5}, {"pair": "Mn2–Mn2", "distance_Å": 2.78, "neighbours": 2, "spins": "opposed", "J_meV": -8.4}, {"pair": "Mn1–Mn2", "distance_Å": 2.89, "neighbours": 2, "spins": "half opposed", "J_meV": 7.2}, {"pair": "Mn1–Mn2", "distance_Å": 5.54, "neighbours": 1, "spins": "parallel", "J_meV": 0.5}, {"pair": "Mn1–Mn2", "distance_Å": 6.2, "neighbours": 2, "spins": "opposed", "J_meV": -1.9}]}, "ground_state": {"method": "r²SCAN+U", "program": "dft", "energy_above_hull_meV_per_atom": 108, "magnetic_order": "antiferromagnetic"}, "notes_on_the_results": {"notes": ["They are fitted to E = −Σ J e·e over pairs of unit vectors, so a positive J favours parallel spins. There are 11 couplings, out to 7.1 Å, which take in those of longer bonds. Of the couplings, 6 are too small to tell from none, and taken as none. The fit has no separate term for 4 bonds within that reach, the shortest at 4.88 Å, so their couplings are either missing or taken in by others. The model lacks a coupling between spins two steps apart along a row of neighbours, at 5.6 Å, which no order in a merely doubled cell can show. The fit misses the energies by 0.32 meV per spin, where those energies span 31 meV per spin. So large a misfit could hide weak couplings that matter, so the results are rough.", "All of one atom's couplings add up to: Mn1 +27.4, Mn2 +21.1 meV. In such a sum each counts as positive where it favours this order. In the model, parallel spins lie 17 meV per spin above this order, with the structure held.", "Cooled in UppASD, the model ends in a spiral or canted state, 0.53 meV per spin below this order. That gain is 4.2% of the cooled state's energy. In that state the Mn1–Mn2 pairs at 2.89 Å that are opposed in this order have a mean cosine of +0.24, and the Mn1–Mn2 pairs at 2.89 Å that are parallel in this order have a mean cosine of +0.05. The gain is under twice what the fit misses its own energies by, so it doesn't show which state is really lower.", "In a classical Monte Carlo (UppASD) the cooled state orders at 25 K, against 101 K in mean field. Since that state isn't the collinear order that was calculated, neither of its temperatures is given as a value. In one direction its order has next to no stiffness, since its layers or chains are hardly coupled or since couplings cancel, and a lone layer or chain of such spins never quite orders. So the Monte Carlo's figure is only an estimate: the temperature at which the order spreads across the finite sample that was simulated, or across one of its layers. Whether and where the real crystal orders would depend on its anisotropy and on quantum fluctuations, which are left out."]}, "run_times": {"this_property": ["r²SCAN+U single point, 9 runs (20 atoms, 48 k-points, spin-polarised): 15 to 35 s each on 16 vCPUs (Intel Xeon), summing to 3.7 min.", "r²SCAN+U single point, 12 runs (spin-polarised): from 26 s (10 atoms, 80 k-points) to 4.0 min (20 atoms, 45 k-points) on 4 vCPUs (Intel Xeon), summing to 17 min.", "UppASD, classical Heisenberg Monte Carlo temperature scan with the model's ground state (4 spins and 14 couplings per cell, supercells of some thousands of spins): 39 s on 16 vCPUs (AMD EPYC).", "Together these used 2.3 vCPU-hours."]}}